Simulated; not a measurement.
{"formula": "Rb2TcBr5Cl", "space_group": "I4mm", "property": "orbital make-up of the electronic states", "method": {"name": "r²SCAN+rVV10, with Löwdin's projections of the states", "program": "our DFT code", "known_error": "In our tests on 61 crystals, our DFT code and VASP agreed within 0.05 eV on a centre and 1 point on a share nine times in ten, but another choice of orbitals often changes a share by 10 to 60% of itself, and typically moves a centre by 0.1 eV, or by 0.3 for an early metal's d and 0.7 for a metal's p."}, "notes": ["Our DFT code projects the states on free atoms' orbitals, made orthogonal by Löwdin's method, and our own script averages over energy, so counts and shares are approximate.", "A shell's centre is the mean energy of the middle 80% of its filled states, over all its element's atoms, and its marks are the means around their 10% and 90% points. Its count includes its share of the bonds, so a formally empty shell has one too.", "Energies are from the valence-band top, and states are counted down to −12 eV, or −17 for Rb 4p, Br 4p and Cl 3p. A shell may have gaps between its marks, so its centre is a mean and needn't be a level. Weight in a distant band can pull a mark far out, and the centre too.", "The shares of the highest filled and the lowest empty state are means over any states that are degenerate with them. Those within 0.3 eV can differ, since a flatter band nearby can outweigh that state.", "The rest of the states lies in shells that aren't named, such as most elements' outer s, or in no orbital, as between the atoms. Most metals' empty p shells aren't projected on, so their neighbours' counts and shares take in part of that weight.", "These states are calculated without spin–orbit coupling, which would split Br 4p and Rb 4p.", "The remaining notes are on the crystal's structure and ground state.", "Without a U, the gap in r²SCAN+rVV10 of a compound with moments on an open d shell can be several times too narrow.", "r²SCAN+rVV10 can choose the wrong magnetic order, or give one to a crystal that really has none."], "values": {"filled_shells": {"Rb 4p": {"electrons_per_atom": 6.0, "centre_eV": -9.31, "lower_mark_eV": -9.3, "upper_mark_eV": -9.3}, "Tc 4d": {"electrons_per_atom": 5.3, "centre_eV": -2.66, "lower_mark_eV": -3.8, "upper_mark_eV": -0.2}, "Br 4p": {"electrons_per_atom": 5.4, "centre_eV": -1.62, "lower_mark_eV": -3.5, "upper_mark_eV": -0.3}, "Cl 3p": {"electrons_per_atom": 5.5, "centre_eV": -2.16, "lower_mark_eV": -3.8, "upper_mark_eV": -0.6}}, "shares_within_0.3_eV_of_the_valence_band_top_percent": {"Br 4p": 71, "Tc 4d": 23, "Cl 3p": 5, "the rest": 1}, "shares_within_0.3_eV_of_the_conduction_band_bottom_percent": {"Tc 4d": 78, "Br 4p": 15, "Cl 3p": 3, "the rest": 3}, "shares_of_the_highest_filled_state_percent": {"Br 4p": 100}, "shares_of_the_lowest_empty_state_percent": {"Tc 4d": 82, "Br 4p": 9, "Cl 3p": 4, "the rest": 5}}, "structure": {"cell": {"a": 7.319, "c": 10.292}, "sites": [["Rb", "4b", 0, 0.5, 0], ["Tc", "2a", 0, 0, 0.2486], ["Br", "2a", 0, 0, 0.4925], ["Br", "8c", 0.2434, 0.2434, 0.25], ["Cl", "2a", 0, 0, 0.0186]], "relaxed_in": "r²SCAN+rVV10", "starting_structure": "a calculated one from the Alexandria database"}, "ground_state": {"method": "r²SCAN+rVV10", "program": "our DFT code", "energy_above_hull_meV_per_atom": 3, "magnetic_order": "antiferromagnetic"}, "notes_on_the_results": {"notes": ["The highest energy at which Rb 4p holds most of the states is −9.26 eV, and the next band begins 4.90 eV above that."]}, "run_times": {"this_property": ["Our DFT code, r²SCAN+rVV10 single point with density of states (18 atoms, 48 k-points, 384-point k-mesh for the density of states, spin-polarised): 3.7 min on 16 vCPUs (Intel Xeon)."]}}